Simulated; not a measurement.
{"material": "LaSn₃ on Ga₂AsSb(110)", "family": "metallic compounds on III–V and II–VI semiconductors", "design": {"semiconductor": "Ga2AsSb", "face": "(110)", "contact": "LaSn3"}, "name": "LaSn₃ on Ga₂AsSb(110)", "semiconductor": "Ga2AsSb", "semiconductor_face": "(110)", "contact": "LaSn3", "contact_structure": "relaxed from COD 5910073", "contact_space_group": "Pm-3m", "spin": "none, so any magnetic order is left out", "terminating_element": null, "segregated_element": null, "method": "Periodic cells of alternating semiconductor and contact, each with two interfaces and its own orientation of the contact, which takes the strain. The learned potential PET-MAD chose each cell's endings and arrangement. Our DFT code then relaxed all but the semiconductor's middle in r²SCAN (PAW, 480 eV). A barrier joins r²SCAN's Fermi level to the bulk's HSE06 band edges through the electrostatic potential in that middle, with spin–orbit coupling in the valence edge. It and the interface energy are means of the cell's two interfaces. The interface energy is against the bulk semiconductor and the strained contact, whose strain energy is the learned potential's, at the chemical potentials given, which are in the middle of any range that is left free, and against the pure element for any added atoms. That with no reservoir has each cell at the potentials that favour it least, of those that the two crystals allow with the difference between the two mixed elements held as given. A relaxation has settled once its forces are under 0.12 eV/Å and the next step promises under 0.03 eV, or once they are under 0.35 eV/Å and two steps have gained under 0.03 eV.", "check_against_measurements": {"summary": "This method failed its comparison with measurements on such contacts. Against 47 published barriers of cleanly laid contacts on III–V crystals, nearly all pure metals and two on an antimony-covered face, it was 0.30 eV off (root mean square), and 0.19 eV too low on average. The difference between two contacts on one crystal was 0.22 eV off, which is worse than the 0.17 eV of predicting none, though the difference between two semiconductors under one metal did beat that. These compounds, the ordered alloys and interface energies are unchecked. So these values are this method's, and aren't known to be a real contact's.", "properties": {}}, "notes": ["arsenic's chemical potential is against its layers as r²SCAN relaxed them, which lie much further apart than in grey arsenic", "every interface is clean and at 0 K; the search lets the outer 3 to 4 Å of each crystal mix, which for a reactive metal can take up most or all of the contact, as that may be only 11 Å thick", "the search is short and can miss the lowest arrangement, and the barriers have no image lowering or band bending", "the k-mesh is shifted to leave out the zone's centre, so states at a band's very edge aren't sampled; a negative barrier means that the Fermi level lies in the band, and its size is rough", "VASP supplied the band edges' small steps from the k-mesh to the true extrema, and the spin–orbit shift", "the two mixed elements' chemical potentials differ as the energies of formation of GaAs and GaSb do, or as nearly as the contact allows", "Ga₂AsSb is an ordered crystal, which stands for the alloy with equal parts", "a parent compound's calculated gap is 0.2 to 0.4 eV too narrow, so this crystal's is probably narrower than the real alloy's"], "caution": "Some of these results are doubtful; see the notes after them.", "electron_barrier_eV": 0.3, "hole_barrier_eV": 0.12, "hse06_band_gap_eV": 0.41, "interface_energy_J_per_m2": 0.14, "interface_energy_with_no_reservoir_J_per_m2": 0.74, "values_are": "means over the cells", "cells_without_a_result": 0, "barrier_standard_error_eV": 0.12, "barrier_standard_error_is": "from these cells' scatter", "chemical_potentials_against_the_elements_eV": {"Ga": -0.2, "As": -0.63, "Sb": -0.2, "La": -1.31, "Sn": -0.44}, "cells": [{"contact_face": "(110)", "contact_strains_percent": [0.5, 0.5], "area_angstrom2": 98.6, "formula": "As24Ga49La17Sb24Sn35", "electron_barrier_eV": 0.18, "hole_barrier_eV": 0.23, "interface_energy_J_per_m2": 0.18, "k_mesh": [4, 2, 1], "largest_force_eV_per_angstrom": 0.063, "relaxation_settled": true, "thickest_mixed_layer_angstrom": 0.7, "contact_atoms": 52, "contact_atoms_over_3.6_angstrom_from_the_semiconductors": 34, "structure_from_the_learned_potential": {"lattice_angstrom": [[8.351, 0.0, 0.0], [0.0, 11.811, 0.0], [2.172, -3.007, 40.361]], "species": ["Sn", "Sn", "Sn", "Sn", "Sn", "Sn", "La", "La", "La", "Ga", "Sn", "La", "Sb", "Ga", "Ga", "Ga", "Sb", "Sb", "Ga", "Sb", "As", "As", "As", "Ga", "As", "Ga", "Ga", "Ga", "Ga", "Ga", "Ga", "Ga", "Sb", "Sb", "Sb", "Sb", "As", "Ga", "As", "Ga", "As", "Ga", "As", "Ga", "Ga", "Sb", "Ga", "Sb", "Ga", "Sb", "Ga", "Sb", "As", "Ga", "As", "Ga", "As", "Ga", "As", "Ga", "Ga", "Sb", "Ga", "Sb", "Ga", "Sb", "Ga", "Sb", "As", "Ga", "As", "Ga", "As", "Ga", "As", "Ga", "Ga", "Sb", "Ga", "Sb", "Ga", "Sb", "Ga", "Sb", "As", "As", "As", "As", "Ga", "Ga", "Ga", "Ga", "Ga", "Ga", "Sb", "Ga", "Ga", "Sb", "Sb", "Sb", "As", "As", "As", "Ga", "Ga", "As", "Ga", "La", "Sn", "La", "Ga", "La", "La", "Sn", "Sn", "Sn", "Sn", "Sn", "Sn", "La", "La", "La", "Sn", "Sn", "Sn", "Sn", "Sn", "Sn", "Sn", "Sn", "Sn", "La", "La", "La", "Sn", "Sn", "Sn", "Sn", "Sn", "Sn", "Sn", "Sn", "Sn", "La", "La", "La", "Sn", "Sn", "Sn"], "cartesian_positions_angstrom": [[6.216, 7.833, -15.688], [1.079, 10.202, -15.689], [6.202, 2.12, -15.66], [3.479, 6.176, -15.417], [3.575, 12.095, -15.389], [0.829, 4.831, -14.276], [0.523, 1.315, -14.058], [6.105, 4.885, -13.863], [3.815, 9.121, -13.856], [5.965, 11.376, -13.709], [3.258, 3.464, -13.409], [7.986, 8.926, -13.2], [6.422, 1.868, -11.802], [-0.007, 5.795, -11.631], [4.46, 11.71, -11.584], [3.845, 5.514, -11.489], [2.061, 7.505, -11.583], [5.923, 7.267, -11.542], [8.353, 11.67, -11.502], [2.324, 1.474, -11.42], [0.017, 4.484, -9.447], [4.256, 10.394, -9.425], [8.332, 10.326, -9.398], [6.266, 3.12, -9.45], [4.132, 4.43, -9.288], [2.142, 9.028, -9.441], [6.238, 8.908, -9.403], [2.078, 3.066, -9.336], [0.038, 5.807, -7.319], [4.191, 11.717, -7.303], [8.314, 11.704, -7.291], [4.172, 5.834, -7.263], [6.26, 1.51, -7.356], [2.103, 7.431, -7.339], [6.287, 7.363, -7.297], [2.064, 1.443, -7.292], [0.0, 10.334, -5.22], [6.264, 8.96, -5.22], [0.0, 4.429, -5.22], [6.264, 3.055, -5.22], [4.176, 10.334, -5.22], [2.088, 8.96, -5.22], [4.176, 4.429, -5.22], [2.088, 3.055, -5.22], [0.0, 11.708, -3.132], [6.264, 7.381, -3.132], [0.0, 5.803, -3.132], [6.264, 1.476, -3.132], [4.176, 11.708, -3.132], [2.088, 7.381, -3.132], [4.176, 5.803, -3.132], [2.088, 1.476, -3.132], [0.0, 10.334, -1.044], [6.264, 8.96, -1.044], [0.0, 4.429, -1.044], [6.264, 3.055, -1.044], [4.176, 10.334, -1.044], [2.088, 8.96, -1.044], [4.176, 4.429, -1.044], [2.088, 3.055, -1.044], [0.0, 11.708, 1.044], [6.264, 7.381, 1.044], [0.0, 5.803, 1.044], [6.264, 1.476, 1.044], [4.176, 11.708, 1.044], [2.088, 7.381, 1.044], [4.176, 5.803, 1.044], [2.088, 1.476, 1.044], [0.0, 10.334, 3.132], [6.264, 8.96, 3.132], [0.0, 4.429, 3.132], [6.264, 3.055, 3.132], [4.176, 10.334, 3.132], [2.088, 8.96, 3.132], [4.176, 4.429, 3.132], [2.088, 3.055, 3.132], [0.0, 11.708, 5.22], [6.264, 7.381, 5.22], [0.0, 5.803, 5.22], [6.264, 1.476, 5.22], [4.176, 11.708, 5.22], [2.088, 7.381, 5.22], [4.176, 5.803, 5.22], [2.088, 1.476, 5.22], [4.149, 10.244, 7.215], [4.167, 4.448, 7.266], [0.036, 4.455, 7.272], [8.342, 10.31, 7.313], [6.295, 3.135, 7.254], [2.094, 3.047, 7.34], [6.264, 8.923, 7.349], [2.035, 8.884, 7.394], [4.259, 11.771, 9.092], [4.052, 5.899, 9.268], [6.319, 1.505, 9.254], [0.003, 5.772, 9.368], [0.046, 11.672, 9.394], [2.142, 1.46, 9.457], [6.257, 7.372, 9.513], [2.029, 7.531, 9.731], [4.399, 10.526, 11.164], [4.101, 4.524, 11.334], [7.992, 4.28, 11.375], [5.868, 2.842, 11.483], [6.386, 9.198, 11.538], [0.031, 10.759, 11.705], [2.47, 2.718, 11.816], [1.71, 5.886, 12.552], [5.328, 0.423, 13.03], [5.989, 6.089, 13.146], [8.13, 8.447, 13.295], [8.269, 1.809, 13.289], [2.587, 9.94, 13.345], [2.891, 1.346, 14.474], [5.692, 9.066, 14.794], [5.665, 3.216, 14.905], [3.233, 7.128, 15.075], [0.009, 10.876, 15.116], [8.361, 4.834, 15.142], [2.909, 4.03, 16.584], [5.522, 11.967, 16.453], [0.132, 7.885, 16.578], [5.703, 6.038, 16.547], [0.013, 2.094, 16.596], [2.762, 10.067, 16.598], [5.666, 3.066, 18.195], [-0.026, 10.87, 18.223], [2.921, 7.021, 18.193], [2.825, 1.114, 18.257], [5.671, 9.008, 18.215], [0.151, 4.995, 18.26], [-0.004, 2.008, 19.89], [2.814, 9.917, 19.872], [5.686, 6.0, 19.9], [2.871, 4.022, 19.937], [5.527, 11.971, 19.904], [0.041, 8.004, 19.922], [2.818, 1.132, 21.573], [5.653, 8.991, 21.63], [0.155, 4.989, 21.567], [-0.029, 10.876, 21.579], [2.916, 7.006, 21.591], [5.691, 3.074, 21.654], [5.552, 11.96, 23.326], [0.165, 7.897, 23.272], [2.923, 4.028, 23.3], [0.079, 2.05, 23.192], [2.736, 10.127, 23.103], [5.719, 6.032, 23.216]]}, "structure_relaxed_in_r2scan": {"lattice_angstrom": [[8.351, 0.0, 0.0], [0.0, 11.811, 0.0], [2.175, -3.007, 40.449]], "species": ["Sn", "Sn", "Sn", "Sn", "Sn", "Sn", "La", "La", "La", "Ga", "Sn", "La", "Sb", "Ga", "Ga", "Ga", "Sb", "Sb", "Ga", "Sb", "As", "As", "As", "Ga", "As", "Ga", "Ga", "Ga", "Ga", "Ga", "Ga", "Ga", "Sb", "Sb", "Sb", "Sb", "As", "Ga", "As", "Ga", "As", "Ga", "As", "Ga", "Ga", "Sb", "Ga", "Sb", "Ga", "Sb", "Ga", "Sb", "As", "Ga", "As", "Ga", "As", "Ga", "As", "Ga", "Ga", "Sb", "Ga", "Sb", "Ga", "Sb", "Ga", "Sb", "As", "Ga", "As", "Ga", "As", "Ga", "As", "Ga", "Ga", "Sb", "Ga", "Sb", "Ga", "Sb", "Ga", "Sb", "As", "As", "As", "As", "Ga", "Ga", "Ga", "Ga", "Ga", "Ga", "Sb", "Ga", "Ga", "Sb", "Sb", "Sb", "As", "As", "As", "Ga", "Ga", "As", "Ga", "La", "Sn", "La", "Ga", "La", "La", "Sn", "Sn", "Sn", "Sn", "Sn", "Sn", "La", "La", "La", "Sn", "Sn", "Sn", "Sn", "Sn", "Sn", "Sn", "Sn", "Sn", "La", "La", "La", "Sn", "Sn", "Sn", "Sn", "Sn", "Sn", "Sn", "Sn", "Sn", "La", "La", "La", "Sn", "Sn", "Sn"], "cartesian_positions_angstrom": [[6.21, 7.864, -15.725], [1.086, 10.212, -15.746], [6.237, 2.118, -15.675], [3.469, 6.154, -15.466], [3.588, 12.097, -15.373], [0.832, 4.822, -14.345], [0.517, 1.276, -14.066], [6.078, 4.86, -13.874], [3.812, 9.102, -13.89], [5.916, 11.358, -13.822], [3.211, 3.452, -13.411], [7.965, 8.95, -13.23], [6.422, 1.875, -11.786], [-0.004, 5.77, -11.639], [4.504, 11.706, -11.604], [3.839, 5.515, -11.458], [2.05, 7.496, -11.584], [5.922, 7.26, -11.553], [8.348, 11.667, -11.484], [2.342, 1.459, -11.407], [0.024, 4.49, -9.438], [4.252, 10.394, -9.428], [8.334, 10.331, -9.382], [6.287, 3.109, -9.454], [4.145, 4.416, -9.268], [2.139, 9.018, -9.439], [6.235, 8.905, -9.41], [2.082, 3.06, -9.337], [0.039, 5.811, -7.316], [4.196, 11.714, -7.308], [8.31, 11.698, -7.287], [4.174, 5.838, -7.259], [6.263, 1.512, -7.354], [2.104, 7.43, -7.335], [6.289, 7.367, -7.303], [2.064, 1.438, -7.292], [0.0, 10.334, -5.22], [6.264, 8.96, -5.22], [0.0, 4.429, -5.22], [6.264, 3.055, -5.22], [4.176, 10.334, -5.22], [2.088, 8.96, -5.22], [4.176, 4.429, -5.22], [2.088, 3.055, -5.22], [0.0, 11.708, -3.132], [6.264, 7.381, -3.132], [0.0, 5.803, -3.132], [6.264, 1.476, -3.132], [4.176, 11.708, -3.132], [2.088, 7.381, -3.132], [4.176, 5.803, -3.132], [2.088, 1.476, -3.132], [0.0, 10.334, -1.044], [6.264, 8.96, -1.044], [0.0, 4.429, -1.044], [6.264, 3.055, -1.044], [4.176, 10.334, -1.044], [2.088, 8.96, -1.044], [4.176, 4.429, -1.044], [2.088, 3.055, -1.044], [0.0, 11.708, 1.044], [6.264, 7.381, 1.044], [0.0, 5.803, 1.044], [6.264, 1.476, 1.044], [4.176, 11.708, 1.044], [2.088, 7.381, 1.044], [4.176, 5.803, 1.044], [2.088, 1.476, 1.044], [0.0, 10.334, 3.132], [6.264, 8.96, 3.132], [0.0, 4.429, 3.132], [6.264, 3.055, 3.132], [4.176, 10.334, 3.132], [2.088, 8.96, 3.132], [4.176, 4.429, 3.132], [2.088, 3.055, 3.132], [0.0, 11.708, 5.22], [6.264, 7.381, 5.22], [0.0, 5.803, 5.22], [6.264, 1.476, 5.22], [4.176, 11.708, 5.22], [2.088, 7.381, 5.22], [4.176, 5.803, 5.22], [2.088, 1.476, 5.22], [4.144, 10.241, 7.212], [4.168, 4.443, 7.257], [0.038, 4.454, 7.264], [8.345, 10.313, 7.301], [6.297, 3.142, 7.243], [2.094, 3.047, 7.339], [6.264, 8.932, 7.346], [2.032, 8.878, 7.396], [4.261, 11.782, 9.079], [4.034, 5.889, 9.258], [6.342, 1.487, 9.218], [-0.013, 5.773, 9.355], [0.07, 11.658, 9.386], [2.146, 1.467, 9.447], [6.243, 7.374, 9.499], [2.02, 7.53, 9.724], [4.43, 10.514, 11.148], [4.08, 4.489, 11.311], [7.954, 4.264, 11.345], [5.85, 2.798, 11.431], [6.425, 9.204, 11.504], [0.032, 10.781, 11.705], [2.44, 2.675, 11.84], [1.686, 5.864, 12.546], [5.32, 0.432, 13.019], [6.013, 6.025, 13.143], [8.132, 8.411, 13.272], [8.246, 1.824, 13.358], [2.566, 9.922, 13.286], [2.888, 1.229, 14.606], [5.682, 9.025, 14.779], [5.728, 3.218, 15.011], [3.2, 7.153, 15.086], [0.06, 10.876, 15.1], [8.375, 4.904, 15.16], [2.915, 4.011, 16.585], [5.587, 11.934, 16.494], [0.108, 7.952, 16.652], [5.699, 6.047, 16.579], [0.021, 2.125, 16.644], [2.783, 10.07, 16.579], [5.669, 3.054, 18.227], [0.002, 10.925, 18.241], [2.89, 6.996, 18.212], [2.864, 1.13, 18.312], [5.649, 9.056, 18.308], [0.162, 5.011, 18.259], [-0.014, 2.044, 19.927], [2.797, 9.923, 19.88], [5.668, 5.994, 19.94], [2.861, 4.03, 19.948], [5.525, 11.97, 19.924], [-0.011, 8.054, 19.957], [2.87, 1.148, 21.558], [5.621, 8.991, 21.618], [0.158, 4.986, 21.623], [-0.014, 10.894, 21.6], [2.873, 7.004, 21.622], [5.69, 3.061, 21.707], [5.593, 11.915, 23.319], [0.137, 7.926, 23.306], [2.911, 4.013, 23.335], [0.04, 2.076, 23.238], [2.729, 10.131, 23.153], [5.715, 6.021, 23.261]]}}, {"contact_face": "(110)", "contact_strains_percent": [6.6, 6.6], "area_angstrom2": 74.0, "formula": "As18Ga35La12Sb19Sn24", "electron_barrier_eV": 0.41, "hole_barrier_eV": -0.0, "interface_energy_J_per_m2": 0.11, "rough_electron_barriers_at_the_semiconductors_upper_and_lower_faces_from_the_field_in_its_middle_eV": [0.32, 0.5], "k_mesh": [4, 4, 1], "largest_force_eV_per_angstrom": 0.103, "relaxation_settled": true, "thickest_mixed_layer_angstrom": 1.3, "contact_atoms": 36, "contact_atoms_over_3.6_angstrom_from_the_semiconductors": 24, "structure_from_the_learned_potential": {"lattice_angstrom": [[4.176, 5.905, 0.0], [-8.351, 5.905, 0.0], [-2.399, 2.946, 40.21]], "species": ["Sn", "Sn", "La", "La", "Sn", "Sn", "Sn", "Sn", "La", "La", "Sn", "Sb", "La", "Ga", "Ga", "Sb", "Sb", "Ga", "Ga", "As", "As", "As", "Ga", "Ga", "Ga", "Ga", "Ga", "Sb", "Sb", "Sb", "As", "Ga", "As", "Ga", "As", "Ga", "Ga", "Sb", "Ga", "Sb", "Ga", "Sb", "As", "Ga", "As", "Ga", "As", "Ga", "Ga", "Sb", "Ga", "Sb", "Ga", "Sb", "As", "Ga", "As", "Ga", "As", "Ga", "Ga", "Sb", "Ga", "Sb", "Ga", "Sb", "As", "As", "As", "Ga", "Ga", "Ga", "Ga", "Ga", "Ga", "Sb", "Sb", "Sb", "As", "Ga", "As", "Ga", "As", "La", "La", "Sn", "La", "Sb", "Sn", "Sn", "Sn", "Sn", "La", "La", "Sn", "Sn", "Sn", "Sn", "Sn", "Sn", "Sn", "Sn", "La", "La", "Sn", "Sn", "Sn", "Sn"], "cartesian_positions_angstrom": [[-0.075, 1.156, -17.152], [-4.195, 4.083, -17.04], [-5.771, 9.625, -16.763], [-1.978, 6.873, -16.559], [1.205, 6.549, -15.486], [-0.698, 3.974, -15.372], [-2.642, 10.063, -15.367], [-5.094, 6.608, -15.346], [0.053, 1.027, -14.001], [-3.715, 3.497, -13.939], [1.775, 4.189, -13.424], [-1.97, 6.133, -13.003], [-3.587, 8.838, -12.452], [-4.52, 5.307, -11.591], [0.255, 5.598, -11.622], [1.984, 7.644, -11.586], [-6.288, 7.412, -11.47], [-4.43, 11.711, -11.258], [-1.986, 8.803, -9.755], [-0.007, 4.491, -9.392], [-4.184, 4.457, -9.283], [-4.184, 10.282, -9.299], [-2.102, 3.157, -9.386], [-6.313, 9.003, -9.343], [-0.023, 5.849, -7.294], [-4.13, 5.838, -7.267], [-4.186, 11.732, -7.268], [-2.082, 7.458, -7.402], [2.086, 7.408, -7.329], [-6.255, 7.372, -7.295], [-4.176, 4.429, -5.22], [-2.088, 8.96, -5.22], [-4.176, 10.334, -5.22], [2.088, 3.055, -5.22], [0.0, 4.429, -5.22], [-2.088, 3.055, -5.22], [-4.176, 5.803, -3.132], [-2.088, 7.381, -3.132], [-4.176, 11.708, -3.132], [-6.264, 7.381, -3.132], [0.0, 5.803, -3.132], [2.088, 7.381, -3.132], [-4.176, 4.429, -1.044], [-2.088, 8.96, -1.044], [-4.176, 10.334, -1.044], [2.088, 3.055, -1.044], [0.0, 4.429, -1.044], [-2.088, 3.055, -1.044], [-4.176, 5.803, 1.044], [-2.088, 7.381, 1.044], [-4.176, 11.708, 1.044], [-6.264, 7.381, 1.044], [0.0, 5.803, 1.044], [2.088, 7.381, 1.044], [-4.176, 4.429, 3.132], [-2.088, 8.96, 3.132], [-4.176, 10.334, 3.132], [2.088, 3.055, 3.132], [0.0, 4.429, 3.132], [-2.088, 3.055, 3.132], [-4.176, 5.803, 5.22], [-2.088, 7.381, 5.22], [-4.176, 11.708, 5.22], [-6.264, 7.381, 5.22], [0.0, 5.803, 5.22], [2.088, 7.381, 5.22], [-4.176, 10.336, 7.238], [-0.018, 4.421, 7.275], [-4.168, 4.394, 7.275], [2.075, 3.102, 7.277], [-2.088, 8.943, 7.331], [-2.095, 2.99, 7.41], [-4.27, 11.824, 9.193], [-4.141, 5.781, 9.323], [0.116, 5.786, 9.344], [-6.232, 7.333, 9.294], [-2.038, 7.341, 9.407], [2.075, 7.532, 9.73], [-4.122, 10.454, 11.21], [-6.183, 9.005, 11.271], [-0.073, 4.189, 11.248], [-2.026, 8.979, 11.459], [-4.394, 4.742, 11.498], [1.824, 5.874, 12.669], [-6.491, 5.846, 13.403], [-1.035, 7.49, 13.506], [-2.238, 4.09, 13.432], [-5.239, 8.845, 13.86], [-0.966, 1.301, 15.245], [-3.397, 6.691, 15.258], [0.701, 3.772, 15.28], [-1.03, 9.672, 15.46], [0.076, 6.747, 16.814], [-4.274, 9.722, 16.918], [-6.639, 6.854, 16.737], [-2.372, 3.97, 16.746], [3.096, 6.767, 18.4], [-1.184, 9.599, 18.472], [0.986, 3.785, 18.393], [-3.141, 6.817, 18.413], [-0.299, 6.901, 20.119], [-4.491, 9.856, 20.247], [-2.114, 3.741, 19.931], [-6.269, 6.689, 19.984], [0.889, 3.786, 21.715], [-3.151, 6.918, 21.669], [3.085, 6.805, 21.685], [-1.264, 9.607, 21.708]]}, "structure_relaxed_in_r2scan": {"lattice_angstrom": [[4.176, 5.905, 0.0], [-8.351, 5.905, 0.0], [-2.45, 3.03, 40.316]], "species": ["Sn", "Sn", "La", "La", "Sn", "Sn", "Sn", "Sn", "La", "La", "Sn", "Sb", "La", "Ga", "Ga", "Sb", "Sb", "Ga", "Ga", "As", "As", "As", "Ga", "Ga", "Ga", "Ga", "Ga", "Sb", "Sb", "Sb", "As", "Ga", "As", "Ga", "As", "Ga", "Ga", "Sb", "Ga", "Sb", "Ga", "Sb", "As", "Ga", "As", "Ga", "As", "Ga", "Ga", "Sb", "Ga", "Sb", "Ga", "Sb", "As", "Ga", "As", "Ga", "As", "Ga", "Ga", "Sb", "Ga", "Sb", "Ga", "Sb", "As", "As", "As", "Ga", "Ga", "Ga", "Ga", "Ga", "Ga", "Sb", "Sb", "Sb", "As", "Ga", "As", "Ga", "As", "La", "La", "Sn", "La", "Sb", "Sn", "Sn", "Sn", "Sn", "La", "La", "Sn", "Sn", "Sn", "Sn", "Sn", "Sn", "Sn", "Sn", "La", "La", "Sn", "Sn", "Sn", "Sn"], "cartesian_positions_angstrom": [[0.487, 0.912, -17.098], [-4.212, 4.152, -17.033], [-5.698, 9.677, -16.798], [-2.032, 6.938, -16.654], [1.081, 6.468, -15.497], [-0.709, 4.011, -15.372], [-2.679, 10.058, -15.381], [-5.136, 6.682, -15.367], [-0.034, 1.019, -13.994], [-3.757, 3.463, -13.924], [1.774, 4.097, -13.442], [-2.09, 6.142, -13.023], [-3.554, 8.931, -12.331], [-4.609, 5.24, -11.569], [0.202, 5.563, -11.677], [1.91, 7.654, -11.589], [-6.32, 7.39, -11.506], [-4.528, 11.713, -11.236], [-1.935, 8.738, -9.715], [-0.022, 4.49, -9.404], [-4.189, 4.46, -9.249], [-4.194, 10.267, -9.299], [-2.111, 3.157, -9.37], [-6.335, 8.984, -9.37], [-0.015, 5.84, -7.29], [-4.137, 5.845, -7.242], [-4.178, 11.732, -7.262], [-2.08, 7.439, -7.372], [2.091, 7.402, -7.332], [-6.257, 7.378, -7.302], [-4.176, 4.429, -5.22], [-2.088, 8.96, -5.22], [-4.176, 10.334, -5.22], [2.088, 3.055, -5.22], [0.0, 4.429, -5.22], [-2.088, 3.055, -5.22], [-4.176, 5.803, -3.132], [-2.088, 7.381, -3.132], [-4.176, 11.708, -3.132], [-6.264, 7.381, -3.132], [0.0, 5.803, -3.132], [2.088, 7.381, -3.132], [-4.176, 4.429, -1.044], [-2.088, 8.96, -1.044], [-4.176, 10.334, -1.044], [2.088, 3.055, -1.044], [0.0, 4.429, -1.044], [-2.088, 3.055, -1.044], [-4.176, 5.803, 1.044], [-2.088, 7.381, 1.044], [-4.176, 11.708, 1.044], [-6.264, 7.381, 1.044], [0.0, 5.803, 1.044], [2.088, 7.381, 1.044], [-4.176, 4.429, 3.132], [-2.088, 8.96, 3.132], [-4.176, 10.334, 3.132], [2.088, 3.055, 3.132], [0.0, 4.429, 3.132], [-2.088, 3.055, 3.132], [-4.176, 5.803, 5.22], [-2.088, 7.381, 5.22], [-4.176, 11.708, 5.22], [-6.264, 7.381, 5.22], [0.0, 5.803, 5.22], [2.088, 7.381, 5.22], [-4.162, 10.324, 7.224], [-0.024, 4.407, 7.273], [-4.16, 4.391, 7.276], [2.08, 3.109, 7.269], [-2.073, 8.938, 7.327], [-2.101, 2.977, 7.401], [-4.242, 11.8, 9.176], [-4.141, 5.757, 9.331], [0.11, 5.734, 9.35], [-6.217, 7.329, 9.269], [-2.031, 7.314, 9.396], [2.074, 7.496, 9.699], [-4.108, 10.421, 11.183], [-6.148, 8.958, 11.274], [-0.043, 4.118, 11.269], [-2.002, 8.911, 11.477], [-4.383, 4.702, 11.51], [1.845, 5.903, 12.563], [-6.498, 5.855, 13.339], [-1.035, 7.417, 13.562], [-2.198, 4.091, 13.418], [-5.165, 8.84, 13.87], [-0.992, 1.307, 15.276], [-3.396, 6.688, 15.315], [0.732, 3.774, 15.261], [-1.138, 9.659, 15.467], [0.064, 6.742, 16.815], [-4.399, 9.993, 16.928], [-6.633, 6.997, 16.797], [-2.337, 3.898, 16.754], [3.123, 6.968, 18.461], [-1.292, 9.635, 18.467], [0.846, 3.72, 18.415], [-3.2, 6.892, 18.459], [-0.426, 6.98, 20.134], [-4.266, 9.729, 20.26], [-2.331, 3.813, 20.012], [-6.278, 6.727, 20.084], [0.901, 3.884, 21.729], [-3.145, 6.93, 21.749], [3.1, 6.867, 21.731], [-1.282, 9.609, 21.81]]}}], "notes_on_the_results": {"notes": ["at electron barriers under 0.19 eV the Fermi level is inside r²SCAN's own conduction band, whose electrons may hold the barrier up", "at hole barriers under −0.03 eV the Fermi level is inside r²SCAN's own valence band, whose holes may hold the barrier up", "the search could add or remove atoms at the chemical potentials given, as if from a reservoir, and the interface energy includes what that gained; had the two crystals been their only source, with pure elements left over or the alloy's proportions shifted, the same cells would give 0.74 J/m², or less if those elements reacted in turn"]}, "run_times": ["structure search with the learned potential PET-MAD, 2 runs (108 to 149 atoms): 537 to 683 s each on 16 vCPUs (AMD EPYC).", "r²SCAN relaxation in our DFT code, 2 runs (108 to 149 atoms): 191 to 203 s each on 16 vCPUs (AMD EPYC).", "r²SCAN single point in our DFT code (149 atoms): 323 s on 60 vCPUs (AMD EPYC).", "r²SCAN single point in our DFT code (108 atoms): 177 s on 16 vCPUs (AMD EPYC)."]}